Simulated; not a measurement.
{"formula": "Rb2NiPu3O12", "space_group": "P-1", "property": "magnetic ground state among collinear orders", "method": {"name": "r²SCAN+U (U = 2.4 eV on Ni and 1 eV on Pu)", "program": "dft", "known_error": "On oxides and halides with a U in our tests, it told rightly whether a magnet has a net moment or is an antiferromagnet in 158 of 184, missed measured ordered moments by 0.3 μB on average, and gave an order to 10 of 11 that really have none."}, "notes": ["The moments are spins alone, and a site's is that within a sphere whose radius is about 0.4 of its atom's shortest bond.", "A label such as Pu3 counts that element's sites, in the structure's order.", "The values with spin–orbit coupling rest on a further run, with no atom moved and the spins started along c. All the others leave it out. A small change in an actinide's spin doesn't show that the coupling matters little.", "The moments on plutonium are the spins alone, without the orbital moment, which opposes the spin and is usually as large or larger. The real moments on plutonium, and their order, may be quite different, or they may vanish.", "In our tests on oxides, the gap in r²SCAN with a U missed measured ones by 0.5 eV on average, and was about as often too wide as too narrow.", "With spin–orbit coupling a gap in r²SCAN+U is usually too narrow, so it needn't be nearer the real one than the gap without.", "With a U, an order of the d orbitals can distort a crystal far more than it really does."], "caution": "Some of these results are doubtful; see the notes after them.", "structure": {"cell": {"a": 7.227, "b": 7.304, "c": 7.323, "alpha": 65.17, "beta": 64.91, "gamma": 65.2}, "sites": [["Rb", "2i", 0.3673, 0.3822, 0.358], ["Ni", "1a", 0, 0, 0], ["Pu", "1b", 0, 0, 0.5], ["Pu", "1c", 0, 0.5, 0], ["Pu", "1d", 0.5, 0, 0], ["O", "2i", 0.0441, 0.0719, 0.6902], ["O", "2i", 0.0542, 0.6611, 0.6944], ["O", "2i", 0.0693, 0.69, 0.0501], ["O", "2i", 0.3029, 0.9367, 0.3541], ["O", "2i", 0.3171, 0.9503, 0.9239], ["O", "2i", 0.3328, 0.3194, 0.9356]], "relaxed_in": "r²SCAN+U (U = 2.4 eV on Ni and 1 eV on Pu)", "starting_structure": "a calculated one from the Alexandria database"}, "values": {"magnetic_order": "ferromagnetic", "kind_of_order_is_decided_in_this_method": true, "net_moment_μB_per_formula_unit": 6.0, "magnetisation_T": 0.23, "site_moments_μB": {"Ni": 1.63, "Pu3": 1.82, "Pu2": 1.23, "Pu1": 1.14, "O1": -0.06, "O5": -0.09, "O3": -0.06, "O6": -0.12, "O2": -0.11, "O4": -0.09}, "with_spin_orbit": {"sizes_of_spin_moments_μB": {"Ni": 1.64, "Pu": {"from": 1.09, "to": 1.67}}, "net_spin_moment_μB_per_formula_unit": 5.81}, "without_it_on_the_same_k_points": {"sizes_of_spin_moments_μB": {"Ni": 1.63, "Pu": {"from": 1.14, "to": 1.82}}, "net_spin_moment_μB_per_formula_unit": 6.0}, "list_of_orders": [{"order": "parallel spins", "energy_meV_per_magnetic_atom": 0}, {"order": "spins opposed in none of the Ni–Pu3 pairs at 3.61 Å, none of the Ni–Pu2 pairs at 3.65 Å and half of the Ni–Pu1 pairs at 3.66 Å", "energy_meV_per_magnetic_atom": 4.6}, {"order": "spins opposed in none of the Ni–Pu3 pairs at 3.61 Å, none of the Ni–Pu2 pairs at 3.65 Å and all of the Ni–Pu1 pairs at 3.66 Å", "energy_meV_per_magnetic_atom": 5.6}, {"order": "spins opposed in none of the Ni–Pu3 pairs at 3.61 Å, all of the Ni–Pu2 pairs at 3.65 Å and all of the Ni–Pu1 pairs at 3.66 Å", "energy_meV_per_magnetic_atom": 25}, {"order": "Ni opposed to Pu (spins opposed in all of the Ni–Pu3 pairs at 3.61 Å, all of the Ni–Pu2 pairs at 3.65 Å and all of the Ni–Pu1 pairs at 3.66 Å)", "energy_meV_per_magnetic_atom": 33}]}, "ground_state": {"method": "r²SCAN+U", "program": "dft", "energy_above_hull_meV_per_atom": 82}, "notes_on_the_results": {"notes": ["By their coarse meshes of k-points, the list's energies can be several meV off.", "The crystal's relaxation began in space group R-3m with 18 atoms in the primitive cell, and didn't keep that symmetry.", "The pairs that O bridges at over 140° are Ni–O–Pu at 3.66 Å (141 to 142°).", "This is the lowest state found from 34 collinear starts. The list's distances and energies, per Ni or Pu atom, are from rougher runs with fewer k-points, on the structure relaxed from parallel spins. With the full k-points, and relaxed only where that promised a gain, the best other state lies 4.6 meV per Ni or Pu atom higher. The list leaves out further states, from +9.0 up.", "The electrons with a U may settle in several states, and this is the lowest that a search found in this cell. The orbitals with a U have less symmetry than the starting structure, and the atoms were free to follow. A run that starts from free atoms' orbitals, with high parallel spins, ends instead in a metal. That lies 2 meV per atom above the lowest state that a search of the orbitals finds, with both on a starting guess that a learned potential had relaxed and DFT hadn't."]}}